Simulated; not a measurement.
{"formula": "LiFe2Br8", "space_group": "P-1", "property": "magnetic ground state among collinear orders", "method": {"name": "r²SCAN+U+rVV10 (U = 2.5 eV on Fe)", "program": "dft", "known_error": "On oxides and halides with a U in our tests, it told rightly whether a magnet has a net moment or is an antiferromagnet in 158 of 184, missed measured ordered moments by 0.3 μB on average, and gave an order to 10 of 11 that really have none. Its competing phases and elements may have used any of our builds. Put on one zero, their energies agreed within 0.13 meV per atom in nine of ten, but about one magnetic run in fifty ended in another state."}, "notes": ["The moments are spins alone, and a site's is that within a sphere whose radius is about 0.4 of its atom's shortest bond.", "A label such as Br4 counts that element's sites, in the structure's order.", "In our tests on five chlorides and bromides, the gap in r²SCAN with a U was up to 1.5 eV too narrow."], "caution": "Some of these results are doubtful; see the notes after them.", "values": {"magnetic_order": "antiferromagnetic", "kind_of_order_is_decided_in_this_method": true, "net_moment_μB_per_formula_unit": 0.0, "site_moments_μB": {"Fe": [3.83, -3.83], "Br4": [0.1, -0.1], "Br1": [0.16, -0.16], "Br3": [0.14, -0.14], "Br2": [0.14, -0.14]}, "list_of_orders": [{"order": "the ground state's order (spins opposed in all of the Fe–Fe pairs at 4.75 Å, none at 5.10 Å, half at 6.29 Å and all at 6.33 Å)", "energy_meV_per_magnetic_atom": -12.6}, {"order": "spins opposed in none of the Fe–Fe pairs at 4.75 Å, none at 5.10 Å, all at 6.29 Å and all at 6.33 Å", "energy_meV_per_magnetic_atom": -9.7}, {"order": "spins opposed in none of the Fe–Fe pairs at 4.75 Å, all at 5.10 Å, all at 6.29 Å and none at 6.33 Å", "energy_meV_per_magnetic_atom": -6.3}, {"order": "spins opposed in all of the Fe–Fe pairs at 4.75 Å, all at 5.10 Å, half at 6.29 Å and all at 6.33 Å", "energy_meV_per_magnetic_atom": -1.0}, {"order": "parallel spins", "energy_meV_per_magnetic_atom": 0}]}, "structure": {"cell": {"a": 6.329, "b": 6.693, "c": 7.933, "alpha": 91.32, "beta": 95.95, "gamma": 96.78}, "sites": [["Li", "1a", 0, 0, 0], ["Fe", "2i", 0.3441, 0.8202, 0.7476], ["Br", "2i", 0.1933, 0.634, 0.4942], ["Br", "2i", 0.2295, 0.6703, 0.989], ["Br", "2i", 0.2389, 0.1437, 0.7557], ["Br", "2i", 0.2891, 0.1663, 0.2697]], "relaxed_in": "r²SCAN+U+rVV10 (U = 2.5 eV on Fe)", "starting_structure": "a calculated one from the Alexandria database"}, "ground_state": {"method": "r²SCAN+U+rVV10", "program": "dft", "energy_above_hull_meV_per_atom": 93}, "notes_on_the_results": {"notes": ["By their coarse meshes of k-points, the list's energies can be several meV off.", "The crystal's relaxation began in space group C2/m with 11 atoms in the primitive cell, and didn't keep that symmetry.", "Spins are opposed in all of the Fe–Fe pairs at 4.75 Å and in none at 5.10 Å. The spins form (−1 1 1) layers 1.9 to 2.3 Å apart, two up and two down.", "This is the lowest state found from 38 collinear starts. The list's distances and energies, per Fe, are from rougher runs with fewer k-points, on one structure close to the final one. With the two compared states relaxed and with the full k-points, this state lies 12.3 meV per Fe below parallel spins. The list leaves out further states.", "Parallel spins end 23 meV per Fe lower from a later start than from their first one, which may come from another structure, other moments or another filling of the orbitals."]}}